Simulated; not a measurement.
{"formula": "LiTl2RuCl6", "space_group": "P-3m1", "property": "magnetic ground state among collinear orders", "method": {"name": "r²SCAN+rVV10", "program": "dft", "known_error": "On insulators without a U in our tests, it told rightly whether a magnet has a net moment or is an antiferromagnet in 124 of 135, missed measured ordered moments by 0.4 μB on average, and gave an order to 9 of 22 that really have none. Its competing phases and elements may have used any of our builds. Put on one zero, their energies agreed within 0.13 meV per atom in nine of ten, but about one magnetic run in fifty ended in another state."}, "notes": ["The moments are spins alone, and a site's is that within a sphere whose radius is about 0.4 of its atom's shortest bond. That holds only a third to three quarters of a 4d or 5d ion's spin.", "The values with spin–orbit coupling rest on a further run, with no atom moved and the spins started along c. All the others leave it out.", "Without a U, the gap in r²SCAN+rVV10 of a compound with moments on an open d shell can be several times too narrow.", "The magnetic orders were compared without spin–orbit coupling, which is strong on Ru, and can change which is lowest."], "caution": "Some of these results are doubtful; see the notes after them.", "structure": {"cell": {"a": 6.829, "c": 5.883}, "sites": [["Li", "1a", 0, 0, 0], ["Tl", "2d", "1/3", "2/3", 0.2857], ["Ru", "1b", 0, 0, 0.5], ["Cl", "6i", 0.1634, 0.8366, 0.7327]], "relaxed_in": "r²SCAN+rVV10", "starting_structure": "a calculated one, made by putting other elements into a structure from the Materials Project or the Crystallography Open Database and relaxing it with the learned potential PET-OMat"}, "values": {"magnetic_order": "antiferromagnetic", "kind_of_order_is_decided_in_this_method": true, "net_moment_μB_per_formula_unit": 0.0, "site_moments_μB": {"Ru": [0.72, -0.72]}, "with_spin_orbit": {"sizes_of_spin_moments_μB": {"Ru": 0.71}}, "without_it_on_the_same_k_points": {"sizes_of_spin_moments_μB": {"Ru": 0.72}}, "list_of_orders_from_another_structure_or_filling": [{"order": "the ground state's order (spins opposed in all of the Ru–Ru pairs at 5.86 Å and 2/3 at 6.82 Å)", "energy_meV_per_magnetic_atom": -86}, {"order": "spins opposed in none of the Ru–Ru pairs at 5.86 Å and 2/3 at 6.82 Å", "energy_meV_per_magnetic_atom": -79}, {"order": "parallel spins", "energy_meV_per_magnetic_atom": 0}, {"order": "spins opposed in all of the Ru–Ru pairs at 5.86 Å and none at 6.82 Å", "energy_meV_per_magnetic_atom": 11.0}]}, "ground_state": {"method": "r²SCAN+rVV10", "program": "dft", "energy_above_hull_meV_per_atom": 8}, "notes_on_the_results": {"notes": ["By their coarse meshes of k-points, the list's energies can be several meV off.", "Spins are opposed in all of the Ru–Ru pairs at 5.88 Å and in 2/3 at 6.83 Å. The spins form alternating (011) layers, 4.2 Å apart.", "This is the lowest state found from seven collinear starts. The list's distances and energies, per Ru, are from rougher runs with fewer k-points, on the structure to which parallel spins first relaxed. With the two compared states relaxed and with the full k-points, this state lies 4.0 meV per Ru below parallel spins. The list leaves out the state without moments, which lies at +171. In the list, the states at 0 and +11.0 are metals.", "The starting structure's symmetry leaves electrons in a partly filled degenerate level, which this order's lower symmetry splits. Parallel spins weren't found with the same distortion, so the small difference between the two may hold more than a coupling of the spins.", "In its magnetic order, a distortion strains the crystal by up to 0.9% and shifts atoms by up to 0.02 Å, which is averaged out in the structure that is given.", "The list is from before parallel spins gained 88 meV per Ru, so its differences hold much of that gain, and aren't couplings of the spins."]}}